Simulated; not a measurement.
{"formula": "MgAg2Zn6", "space_group": "Immm", "property": "optical response and colour of a metal", "method": {"name": "r²SCAN", "program": "dft", "known_error": "In our tests on 21 metals, its reflectance near 633 nm missed the measured one by 4 percentage points in the median, but by 19 to 28 in copper, TiN and AuAl₂, and in an earlier test by 38 in VN."}, "notes": ["The spectrum is that of independent particles, without local fields or spin–orbit coupling. The free electrons' damping isn't calculated, but taken as 0.1 eV. The transitions between bands are smeared by 0.1 eV, and their lifetimes, which would smooth peaks and dips, are left out.", "A reflectance is a flat surface's at normal incidence, and the colour is that of its mirror reflection in daylight. They and ε are means over polarisations. The film is free-standing and has that mean ε, and the sunlight is AM1.5G. The sphere is far smaller than the wavelength, and a value for a range is a mean over photon energy. The dip is the lowest clear local minimum from 390 to 750 nm, and its place is only rough.", "r²SCAN puts the filled d bands of Ag too high, so any transitions from them begin too low, in a true metal by some tenths of an eV.", "The lowest plasmon is taken as the first energy at which ε₁ rises through zero with an ε₂ under 2, or under 5 if that zero is sharp. The strongest peak of energy loss can lie far higher. Over 8 eV ε₁ often grazes zero, so the plasmon can be many eV wide, and another zero could have counted. Its energy hasn't been tested against measurement."], "structure": {"cell": {"a": 2.941, "b": 7.393, "c": 13.181}, "sites": [["Mg", "2a", 0, 0, 0], ["Ag", "4j", 0.5, 0, 0.3514], ["Zn", "4h", 0, 0.1732, 0.5], ["Zn", "8l", 0, 0.3232, 0.3266]], "relaxed_in": "r²SCAN", "starting_structure": "a calculated one from the Alexandria database"}, "values": {"unscreened_plasma_energy_of_free_electrons_eV": 7.66, "least_unscreened_plasma_energy_over_polarisations_eV": 7.51, "polarisation_of_plasmon_and_onset": "none, as they are those of the mean ε", "lowest_plasmon_eV": 11.36, "interband_onset_eV": null, "reflectance_percent": {"450 nm": 74, "550 nm": 71, "633 nm": 69, "650 nm": 71}, "permittivity_at_633_nm": {"ε1": -15, "ε2": 20}, "dip_in_reflectance": {"wavelength_nm": 610, "reflectance_percent": 68}, "interband_ε2": {"0.5 eV": 87, "0.75 eV": 59, "1 eV": 35, "1.25 eV": 20, "1.5 eV": 19, "2 eV": 19, "3 eV": 11, "5 eV": 2.4}, "plasmonic_quality_−ε1/ε2_at_633_nm": 0.77, "colour_CIELAB": {"L*": 87, "a*": -1, "b*": -3, "C*": 3}, "sunlight_absorbed_by_an_opaque_piece_percent": 21, "daylight_through_a_10_nm_film_percent": 17, "width_of_hyperbolic_range_eV": 0.0, "absorption_of_a_small_sphere_in_water_um2_per_um3": {"400 to 700 nm": 9.8, "700 to 1350 nm": 2.6}, "mean_interband_ε2_from_800_to_2500_nm": 39}, "ground_state": {"method": "r²SCAN", "program": "dft", "energy_above_hull_meV_per_atom": 64, "magnetic_order": "none"}, "notes_on_the_results": {"notes": ["The free electrons' plasma energy is 7.66 eV (7.8 along a, 7.5 along b and 7.7 along c). With the transitions between bands, the lowest plasmon lies at 11.36 eV, where the mean ε₁ rises through zero and ε₂, with the free electrons' part, is 1.0.", "The mean ε₂ of the transitions between bands is already over 1 at 0.3 eV, the lowest energy that is looked at, so no onset is given. A clear window, in which it stays under 1 just above the plasmon, is looked for only where the plasmon lies under 5 eV.", "At 633 nm, by axis, ε is −23 + 20i along a, −6.3 + 14i along b and −16 + 25i along c. Depending on the polarisation, it reflects 79% along a, 59% along b and 71% along c, a contrast of 20 points.", "The absorption of a small sphere of it in water has no strong, clear peak between 0.5 and 5 eV, but rises to 201 μm² per μm³ by 5 eV. The sphere's plasmon needs ε₁ near −3.5 and a small ε₂."]}, "run_times": {"this_property": ["r²SCAN single point with independent-particle optics (9 atoms, 480 k-points, 240-point k-mesh for the optics, 106 bands, k·p interpolation between the k-points): 79 s on 4 vCPUs (AMD EPYC)."]}}